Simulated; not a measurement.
{"formula": "NbAg2Au8", "space_group": "C2/m", "property": "plasma frequency and Fermi velocity", "method": {"name": "r²SCAN", "program": "The DFT code and BoltzTraP2 26.3.1", "known_error": "In our tests on 28 metals, its plasma frequencies missed the measured ones by 13% in the median and were mostly too high, most of all in the magnets Fe and FeSn, at 1.7 and 2.6 times the measured."}, "notes": ["BoltzTraP2 interpolated the bands from 2471 irreducible k-points. The sums over the Fermi surface are at 300 K, without spin–orbit coupling. The plasma frequency is Drude's, unscreened. All electrons are taken to have one mean free path λ, which isn't calculated. Correlations that make electrons heavier are left out."], "values": {"plasma_frequency_eV": 2.71, "rms_fermi_velocity_1e5_m_per_s": 3.89, "resistivity_times_mean_free_path_1e-16_ohm_m2": 28.9, "lowest_plasma_frequency_eV": 2.09, "highest_plasma_frequency_eV": 3.1, "resistivity_times_mean_free_path_along_best_axis_1e-16_ohm_m2": 21.9, "resistivity_times_mean_free_path_along_worst_axis_1e-16_ohm_m2": 41.6}, "structure": {"cell": {"a": 14.781, "b": 4.1, "c": 6.594, "beta": 106.45}, "sites": [["Nb", "2a", 0, 0, 0], ["Ag", "4i", 0.2744, 0, 0.3646], ["Au", "4i", 0.0909, 0, 0.4468], ["Au", "4i", 0.1793, 0, 0.9092], ["Au", "4i", 0.3651, 0, 0.8188], ["Au", "4i", 0.455, 0, 0.2666]], "relaxed_in": "r²SCAN", "starting_structure": "a calculated one from the Alexandria database"}, "ground_state": {"method": "r²SCAN", "program": "dft", "energy_above_hull_meV_per_atom": 34, "magnetic_order": "none"}, "notes_on_the_results": {"notes": ["The plasma frequency is 3.10 eV along b, 2.85 at 4° from a and 2.09 at 4° from the normal to the ab plane, with a root mean square of 2.71. On their own k-mesh, these sums have 0.32 states per eV and atom at the Fermi level.", "The resistivity times λ is 21.9 × 10⁻¹⁶ Ω m² along b, 29.4 at 11° from a and 41.6 at 11° from the normal to the ab plane, with a harmonic mean of 28.9."]}, "run_times": {"this_property": ["r²SCAN single point with band energies, 9 runs (11 atoms, 240 k-points): from 12 s (bands at 121 k-points) to 40 s (bands at 824 k-points) on 16 vCPUs, summing to 3.8 min.", "BoltzTraP2, band interpolation and Boltzmann transport, 4 runs (11 atoms, 5 bands): from 3 s (121 irreducible k-points) to 26 s (2,471 irreducible k-points) on 4 vCPUs (Intel Xeon), summing to 37 s.", "Together these used 63 vCPU-minutes."]}}